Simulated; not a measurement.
{"formula": "La6MgSn2S14", "space_group": "P3", "property": "relaxed structure and formation energy", "method": {"name": "r²SCAN", "program": "dft", "known_error": "On compounds other than oxides and halides in our tests, it missed measured formation enthalpies by 0.06 eV per atom and volumes by 1.6% on average. Its competing phases and elements may have used any of our builds. Put on one zero, their energies agreed within 0.13 meV per atom in nine of ten, but about one magnetic run in fifty ended in another state."}, "notes": ["A learned potential took the relaxation's first steps, and DFT finished it. No distortion of lower symmetry was looked for, except any that an order of spins or orbitals brings, so the crystal may be unstable against one.", "The values with spin–orbit coupling rest on a further run, with no atom moved. All the others leave it out.", "The hull is built from a list of measured and predicted phases of these elements, in the same method. Most of those were relaxed by a learned potential and then loosely by DFT, which in a few left the potential's cell as it was.", "A label such as La1 counts that element's sites, in the structure's order.", "Our list of phases has no other structure of this formula, so none was compared.", "The gap in r²SCAN is typically 20 to 30% too narrow, by our tests."], "structure": {"cell": {"a": 10.38, "c": 6.04}, "sites": [["La", "3d", 0.1323, 0.3577, 0], ["La", "3d", 0.356, 0.2226, 0.4949], ["Mg", "1a", 0, 0, 0.7741], ["Sn", "1b", "1/3", "2/3", 0.4249], ["Sn", "1c", "2/3", "1/3", 0.9164], ["S", "1b", "1/3", "2/3", 0.8137], ["S", "1c", "2/3", "1/3", 0.3061], ["S", "3d", 0.0928, 0.5782, 0.2589], ["S", "3d", 0.0944, 0.2452, 0.5405], ["S", "3d", 0.2456, 0.1537, 0.0111], ["S", "3d", 0.5164, 0.0923, 0.7523]], "relaxed_in": "r²SCAN", "before_relaxation": {"source": "a guess, made by putting other elements into another crystal's structure, and relaxing or resizing it with learned potentials", "space_group": "P3", "cell": {"a": 10.365, "c": 6.053}, "sites": [["La", "3d", 0.1355, 0.3586, 0], ["La", "3d", 0.3571, 0.2199, 0.4922], ["Mg", "1a", 0, 0, 0.7727], ["Sn", "1b", "1/3", "2/3", 0.4257], ["Sn", "1c", "2/3", "1/3", 0.9149], ["S", "1b", "1/3", "2/3", 0.8145], ["S", "1c", "2/3", "1/3", 0.3051], ["S", "3d", 0.0919, 0.5756, 0.2603], ["S", "3d", 0.0972, 0.2463, 0.5419], ["S", "3d", 0.2467, 0.1521, 0.0099], ["S", "3d", 0.5182, 0.0912, 0.7515]]}}, "values": {"formation_energy_eV_per_atom": -1.938, "energy_above_hull_meV_per_atom": 0, "cohesive_energy_eV_per_atom": 5.12, "band_gap_eV": 2.44, "gap_is_direct": false, "least_direct_gap_eV": 2.68, "density_g_per_cm3": 4.55, "volume_Å3_per_atom": 24.5, "magnetic_order": "none", "formation_energy_with_spin_orbit_eV_per_atom": -1.938, "band_gap_with_spin_orbit_eV": 2.42, "least_direct_gap_with_spin_orbit_eV": 2.67, "dimensions_of_bonding": 3, "is_polar": true, "nearest_neighbours_Å": {"Sn–S": 2.35, "Mg–S": 2.63, "La–S": 2.85}, "neighbours": {"La1 and La2": "8 S at 2.85 to 3.42 Å", "Mg": "6 S (3 at 2.63 and 3 at 2.65 Å) [MgS₆ octahedron, angles 86 to 94°]", "Sn1 and Sn2": "4 S at 2.35 to 2.41 Å [SnS₄ tetrahedron, angles 104 to 115°]", "S1, S2, S3 and S6": "1 Sn at 2.35 to 2.41 Å and 3 La at 2.96 to 3.12 Å", "S4": "1 Mg at 2.63 Å and 4 La (3 at 2.85 to 2.96 and 1 at 3.42 Å)", "S5": "1 Mg at 2.65 Å and 4 La at 2.87 to 3.28 Å"}, "shortest_distances_of_other_pairs_Å": {"La–Mg": 3.53, "La–Sn": 3.81}, "lowest_mixture_of_other_formulas": [{"formula": "La2SnS5", "space_group": "Pbam", "share_of_atoms": 0.696, "formation_energy_eV_per_atom": -1.784, "structure_is_from": "the Materials Project"}, {"formula": "La2S3", "space_group": "Pnma", "share_of_atoms": 0.217, "formation_energy_eV_per_atom": -2.517, "structure_is_from": "the Materials Project"}, {"formula": "MgS", "space_group": "Fm-3m", "share_of_atoms": 0.087, "formation_energy_eV_per_atom": -1.677, "structure_is_from": "the Materials Project"}], "energy_above_that_mixture_meV_per_atom": -4}, "notes_on_the_results": {"notes": ["Through its 8 S, each La shares faces with 2 La and 1 Mg, edges with 4 La and 1 Sn, and corners with 6 La, 1 Mg and 2 Sn. Through its 6 S, Mg shares faces with 6 La, and corners with 6 La. Through its 4 S, each Sn shares edges with 3 La, and corners with 6 La.", "The formation energy is relative to double hcp La, hcp Mg, grey Sn and orthorhombic S₈.", "The relaxed crystal is itself among the listed phases, one built by analogy with a form of Sm₆MgGe₂S₁₄.", "No moments survive from a start with parallel spins.", "The band gap is indirect, from Γ to a point near k = (0, 0, 0.36). The least direct gap lies at Γ. Here k is in the reciprocal axes of the conventional cell."]}, "run_times": {"relaxation_and_ground_state": ["The learned potential PET-MAD, first guess at the structure, which DFT may not use (23 atoms): 11 s on 4 vCPUs (Intel Xeon).", "r²SCAN single point, 2 runs (23 atoms): 18 s (16 k-points) and 62 s (24 k-points, spin-polarised) on 4 vCPUs (AMD EPYC).", "r²SCAN single point (23 atoms, 72 k-points): 16 s on 16 vCPUs (AMD EPYC).", "r²SCAN relaxation (23 atoms, 24 k-points, 7 steps): 21 s on 16 vCPUs (AMD EPYC).", "r²SCAN single point with band energies, 2 runs (23 atoms, 24 k-points): 23 s (bands at 33 k-points) and 28 s (bands at 43 k-points) on 16 vCPUs (AMD EPYC).", "r²SCAN+SOC single point with band energies (23 atoms, 16 k-points, bands at 11 k-points): 49 s on 16 vCPUs (AMD EPYC).", "Together these used 43 vCPU-minutes."]}}